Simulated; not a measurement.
{"formula": "Ba2PbNpO6", "space_group": "C2/m", "property": "Bader charges", "method": {"name": "r²SCAN+U (U = 1 eV on Np), with Bader's analysis of the density", "program": "our DFT code", "known_error": "In our tests on over 100 crystals, our DFT code's and VASP's mean charges of an element differed by 0.01 e in the median, and by about 0.3 e at most, in perchlorates, where our DFT code's match a calculation with all the electrons."}, "notes": ["A Bader charge is not an oxidation state: in a salt it's usually smaller, and in an alloy it also counts how the atoms share the space.", "Our own script averages the atoms' charges, and gives any maximum of the density on a bond between two like atoms of a non-metal or metalloid to those atoms.", "The values leave out spin–orbit coupling.", "The remaining notes are on the crystal's structure and ground state.", "The ground state's moments on neptunium are the spins alone, without the orbital moments that spin–orbit coupling brings. The real moments on neptunium, and their order, may be quite different, or they may vanish.", "With spin–orbit coupling a gap in r²SCAN+U is usually too narrow, so it needn't be nearer the real one than the gap without.", "r²SCAN+U can choose the wrong magnetic order, or give one to a crystal that really has none."], "structure": {"cell": {"a": 10.772, "b": 6.219, "c": 6.346, "beta": 124.97}, "sites": [["Ba", "4i", 0.2484, 0, 0.736], ["Pb", "2a", 0, 0, 0], ["Np", "2d", 0, 0.5, 0.5], ["O", "4i", 0.2772, 0, 0.1819], ["O", "8j", 0.0554, 0.2677, 0.3319]], "relaxed_in": "r²SCAN+U (U = 1 eV on Np)", "starting_structure": "a calculated one from the Alexandria database"}, "values": {"mean_charges_e": {"Ba": 1.6, "Pb": 1.39, "Np": 2.75, "O": -1.22}, "mean_basin_volumes_Å3": {"Ba": 24.7, "Pb": 20.3, "Np": 13.8, "O": 15.1}}, "ground_state": {"method": "r²SCAN+U", "program": "our DFT code", "energy_above_hull_meV_per_atom": 25, "magnetic_order": "antiferromagnetic"}, "run_times": {"this_property": ["Our DFT code, r²SCAN+U single point with Bader charges (20 atoms, 108 k-points, spin-polarised): 55 s on 16 vCPUs (Intel Xeon)."]}}